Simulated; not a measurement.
{"formula": "Sn4BiSb2", "space_group": "R-3m", "property": "electric field gradients and quadrupole couplings", "method": {"name": "r²SCAN+rVV10", "program": "dft", "known_error": "In our tests on 74 crystals, 83 quadrupole couplings of various elements lay typically 10% from the measured ones, and within 25% four times in five, though small ones can be far off."}, "notes": ["The gradients are for atoms at rest. Vzz is the tensor's principal value of largest size. A coupling is the size of eQVzz/h, for the isotope's tabulated quadrupole moment Q (Stone, IAEA, INDC(NDS)-0833, 2021, and for Bi arXiv:2503.19488). A site's number counts its element's sites in the structure's order. The gradients are calculated with harder PAW data than usual, which can change the gradients at elements other than Bi by about a tenth.", "Spin–orbit coupling is left out, which can move the gradients at and beside Sn, Bi and Sb. In our tests it moved some heavy elements' by next to nothing, and Bi's in Bi₂Se₃ by over half."], "caution": "Some of these results are doubtful; see the notes after them.", "values": {"sites": {"Sn1": {"Vzz_1e21_V_per_m2": -3.45, "asymmetry": 0.0}, "Sn2": {"Vzz_1e21_V_per_m2": null}, "Bi": {"Vzz_1e21_V_per_m2": 4.88, "asymmetry": 0.0, "Vzz_axis": "along c", "isotope": "209Bi", "quadrupole_coupling_size_MHz": 49.8, "highest_NQR_line_MHz": 8.3}, "Sb": {"Vzz_1e21_V_per_m2": null}}}, "structure": {"cell": {"a": 4.36, "c": 37.754}, "sites": [["Sn", "6c", 0, 0, 0.14], ["Sn", "6c", 0, 0, 0.2849], ["Bi", "3a", 0, 0, 0], ["Sb", "6c", 0, 0, 0.4313]], "relaxed_in": "r²SCAN+rVV10", "starting_structure": "a calculated one from the Open Quantum Materials Database"}, "ground_state": {"method": "r²SCAN+rVV10", "program": "dft", "energy_above_hull_meV_per_atom": 36, "magnetic_order": "none"}, "notes_on_the_results": {"notes": ["In 10²¹ V/m², Vzz comes out as +0.39 (asymmetry 0.00) at Sn2 and +0.28 (asymmetry 0.00) at Sb. That isn't given as a value, since it changes much with the k-points.", "At Bi, a coarser mesh of k-points changes the gradient by 15%.", "By Löwdin's projections, Bi's p orbital along the axis of Vzz holds 1.08 electrons, and the two across it 1.10 each on average. These counts move charge from anions to cations, so they compare only between sites with like neighbours, and to about 0.03 electron. In our tests an imbalance of under 0.2 electron followed the gradient poorly.", "At Sn1, a coarser mesh of k-points may change the gradient by up to a quarter, or by 0.04 × 10²¹ V/m² where it is small."]}, "run_times": {"this_property": ["r²SCAN+rVV10 single point with electric field gradients, 2 runs (7 atoms, 800 eV cutoff): 24 s (1,024 k-points) and 36 s (2,000 k-points) on 16 vCPUs (AMD EPYC).", "r²SCAN+rVV10 single point (7 atoms, 432 k-points): 26 s on 4 vCPUs (AMD EPYC).", "Together these used 18 vCPU-minutes."]}}